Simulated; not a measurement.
{"formula": "Sr13Mn8O30", "space_group": "P-1", "property": "refractive index and optical absorption", "method": {"name": "r²SCAN+U by independent particles, moved to HSE06's gap, without excitons, local fields, phonons or spin–orbit coupling", "program": "dft", "known_error": "We have no test on magnets, and in our tests on 54 other crystals with direct gaps over 1.2 eV, it missed the refractive index measured below the gap by 3% on average."}, "notes": ["HSE06 can hold up moments and open a false gap in a compound that is really a metal, as many with one d electron or a mixed valence are.", "The onsets share the error of HSE06's gap. In our tests on 44 magnetic insulators of 3d metals, HSE06 missed the measured gap, mostly an edge of absorption, by 0.7 eV on average, and was usually too wide.", "Coordinates of k are in the reciprocal axes of the conventional cell.", "The remaining notes are on the crystal's structure and ground state.", "In our tests on oxides, the gap in r²SCAN with a U missed measured ones by 0.5 eV on average, and was about as often too wide as too narrow.", "r²SCAN+U can choose the wrong magnetic order, or give one to a crystal that really has none."], "caution": "Some of these results are doubtful; see the notes after them.", "values": {"refractive_index_at_long_wavelengths": 2.26, "electronic_permittivity": 5.12, "refractive_index_at_589_nm": 1.94, "refractive_index_at_589_nm_by_polarisation": {"at 21° from b": 1.78, "at 34° from a": 2.04, "at 26° from c": 2.15}, "birefringence_at_long_wavelengths": 0.241, "birefringence_at_589_nm": 0.361, "abbe_number": null, "onset_of_direct_absorption_at_1_per_μm_eV": 1.54, "onset_above_band_gap_eV": 0.1, "onset_of_direct_absorption_at_10_per_μm_eV": 1.74, "direct_absorption_at_589_nm_per_μm": 11, "efficiency_of_an_ideal_solar_cell_0.5_μm_thick_by_direct_absorption_percent": 29.0}, "structure": {"cell": {"a": 6.784, "b": 9.658, "c": 10.506, "alpha": 90.77, "beta": 91.83, "gamma": 90.82}, "sites": [["Sr", "1a", 0, 0, 0], ["Sr", "2i", 0.1443, 0.8481, 0.304], ["Sr", "2i", 0.1448, 0.6446, 0.7863], ["Sr", "2i", 0.3277, 0.504, 0.1832], ["Sr", "2i", 0.3302, 0.9977, 0.6781], ["Sr", "2i", 0.5014, 0.3167, 0.4699], ["Sr", "2i", 0.4998, 0.1883, 0.9693], ["Mn", "2i", 0.0858, 0.3323, 0.9278], ["Mn", "2i", 0.0852, 0.1664, 0.4252], ["Mn", "2i", 0.2797, 0.1671, 0.2196], ["Mn", "2i", 0.2828, 0.3306, 0.7213], ["O", "1b", 0, 0, 0.5], ["O", "1c", 0, 0.5, 0], ["O", "2i", 0.0102, 0.0985, 0.2541], ["O", "2i", 0.0153, 0.3931, 0.762], ["O", "2i", 0.1641, 0.7283, 0.0388], ["O", "2i", 0.1715, 0.7869, 0.5462], ["O", "2i", 0.174, 0.1719, 0.8425], ["O", "2i", 0.1869, 0.3163, 0.336], ["O", "2i", 0.1886, 0.2763, 0.086], ["O", "2i", 0.1923, 0.2212, 0.5836], ["O", "2i", 0.3354, 0.0807, 0.382], ["O", "2i", 0.339, 0.4147, 0.8874], ["O", "2i", 0.3357, 0.014, 0.1201], ["O", "2i", 0.3732, 0.4819, 0.6411], ["O", "2i", 0.4682, 0.7603, 0.7867], ["O", "2i", 0.4732, 0.7522, 0.2822]], "relaxed_in": "r²SCAN+U (U = 1.7 eV on Mn)", "starting_structure": "a calculated one from the Materials Project"}, "ground_state": {"method": "r²SCAN+U", "program": "dft", "energy_above_hull_meV_per_atom": 47, "magnetic_order": "ferrimagnetic"}, "notes_on_the_results": {"notes": ["Every transition is moved up by 1.06 eV, which makes the least direct gap 1.51 eV, as in HSE06. The band gap in HSE06 is 1.44 eV, and without a phonon or the flip of a spin nothing is absorbed between the two.", "The transition across r²SCAN+U's least direct gap, at the zone-boundary point k = (0, 0.5, 0), is forbidden or nearly so: its Kane energy 2|p|²/m is under 0.01 eV. The first transition at that point whose mean Kane energy is 1 eV or more lies 2.86 eV higher.", "Some polarisation reaches 1 per μm at 1.51 eV, and at 1.67 eV all of them do, a spread of 0.16 eV. The first polarisation lies at 40° from a and the last at 30° from c, 82° apart.", "Up to 9 eV, the mean ε₂, smoothed by 0.1 eV, has 5 peaks, of which the lowest in energy and the most prominent are 3.1 at 1.9 eV, 4.8 at 5.0 eV, 4.6 at 6.8 eV and 3.0 at 8.5 eV.", "Light of 589 nm lies above the direct gap, so the index there is the real part of a complex one, which we haven't tested and which can change fast with the wavelength. The mean index doesn't rise from 656 nm to 486, where it is 2.24 and 2.10, so it has no Abbe number.", "Sunlight (AM1.5G) offers 31.3 mA/cm² above the band gap of 1.44 eV, of which a film 500 nm thick on a mirror, with no reflection at its front, absorbs 27.6 by direct transitions. With only the radiative loss of a perfect absorber with that gap, a film's efficiency would be 29.0%. That is as uncertain as the absorption near the edge.", "The shift exceeds the gap that it corrects, so the strength of the absorption near the edge is uncertain. Where that absorption is strong, the index is uncertain too, even at long wavelengths. In a magnet one shift for all transitions is crude, and those within an ion's own shell, which colour many such crystals, are missing.", "The remaining notes are on the crystal's structure and ground state.", "Its opposed Mn moments are equal, as in an antiferromagnet, and it counts as ferrimagnetic only because no symmetry relates their sites."]}, "run_times": {"this_property": ["HSE06 single point with band energies (51 atoms, 12 k-points, bands at 7 k-points, spin-polarised): 1.9 min on 32 vCPUs (AMD EPYC).", "r²SCAN+U single point with independent-particle optics (51 atoms, 144 k-points, 72-point k-mesh for the optics, 469 bands, k·p interpolation between the k-points, spin-polarised): 15 min on 16 vCPUs (Intel Xeon).", "r²SCAN+U single point with independent-particle optics (51 atoms, 144 k-points, 1 k-point for the optics, 163 empty bands, spin-polarised): 8.6 min on 32 vCPUs (Intel Xeon).", "Together these used 9.5 vCPU-hours."]}}